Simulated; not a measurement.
{"material": "amorphous Al₅₉La₄₁ oxide", "nominal_atomic_percent": {"Al": 23.6, "La": 16.4, "O": 60.0}, "how_its_cells_were_made": "The learned potential PET-MAD-S 1.6 cooled 6 melts of about 100 atoms (starting temperature 3500 to 3800 K) at 76 to 83 K/ps, with its pressure corrected to DFT's, to 45% of their starting temperature, and then to 300 K in a few ps. VASP, in r²SCAN+rVV10 without spin, then relaxed each glass's atoms and volume at 0 K. Springs kept the hot anions from pairing. So fast a quench leaves more disorder than a real glass has, and the composition may really crystallise or unmix.", "cells": 6, "density": {"method": "The volume that VASP's r²SCAN+rVV10 gave after the learned potential's quench.", "known_error": "It was 4% from the measured density (root mean square) in 45 oxide glasses and dense films.", "g_per_cm3": 4.68}, "thermal_conductivity": {"method": "Calculated by the harmonic theory of Allen and Feldman, in r²SCAN+rVV10 without spin, by our plane-wave PAW DFT code. That relaxed each cell's atoms again at its volume, to 0.003 eV/Å, and found its force constants by perturbation theory, at 500 eV and Γ. They were interpolated to 4×4×4 wavevectors, with the long-ranged forces of the Born charges. A mode's diffusivity sums its couplings to the others by the heat flux, and we gave that sum's delta function a Gaussian's standard deviation of 1.1 to 1.2 meV, which is four spacings of the lower half of the modes. The modes have Bose–Einstein statistics, and the structure is frozen at every temperature. Anharmonicity, the long free paths of sound waves, any electrons' heat and a film's interfaces are left out.", "known_error": "It usually reads low, and it failed its check on films. For about 55 bulk oxide glasses at room temperature, it gave a median 0.8 of the measured value, and 0.65 to 1.1 for eight in ten. About a quarter of those were measured as diffusivities, which we multiplied by our own heat capacities. For 19 oxide and nitride films the median was 0.8 too, but that range was 0.5 to 1.6, and it predicted the changes between one laboratory's films no better than assuming none. In–Zn and In–Ga–Zn oxides read 0.45 to 0.75, and no oxide of Hf or Zr could be checked. Other temperatures are nearly unchecked, and the cold values can be much lower still, as Si₃N₄'s was at 100 K.", "numerical_tests": "In tests on three to fourteen oxide cells each, other k-points, a higher cutoff or HSE06 moved the value at 300 K by under 2%. Twice the atoms moved Al₂O₃'s by 2%, and SiO₂'s by −1 ± 8%. VASP's force constants, with our own sum, agreed within 3% in two cells.", "cautions": ["Some of these results are doubtful; see the notes after them."], "at_300_k_w_per_m_k": 0.821, "its_standard_error_over_the_cells": 0.02, "by_cell_at_300_k_w_per_m_k": {"1": 0.817, "2": 0.794, "3": 0.792, "4": 0.782, "5": 0.861, "6": 0.881}, "thermal_diffusivity_at_300_k_mm2_per_s": 0.376, "by_temperature_w_per_m_k": {"100 K": 0.393, "150 K": 0.557, "200 K": 0.676, "250 K": 0.761, "300 K": 0.821, "400 K": 0.898, "500 K": 0.941, "600 K": 0.968}, "notes_on_the_results": {"cautions": ["In cell 6, some interpolated modes away from Γ are imaginary, and are left out."]}}, "minimum_thermal_conductivity": {"method": "Cahill and Pohl's formula, for comparison, with the speeds of sound from Voigt's averages of VASP's r²SCAN+rVV10 elastic constants. For those a learned potential proposed how the ions follow a strain.", "known_error": "For about 75 oxides and nitrides, the value at 300 K was a median 1.0 times the measured one, and 0.7 to 1.6 for eight in ten. Such cells' Young's moduli average about a fifth under the measured ones, so the speeds are probably a tenth low.", "longitudinal_and_transverse_speeds_km_per_s": [5.48, 2.88], "at_300_k_w_per_m_k": 0.96, "at_high_temperature_w_per_m_k": 1.1}, "thermodynamics": {"method": "Our harmonic sums over the same r²SCAN+rVV10 modes of our DFT code, at constant volume.", "known_error": "They weren't checked against measurements. They leave out anharmonicity, expansion, the glass transition and the configurational entropy.", "heat_capacity_j_per_g_k": {"100 K": 0.191, "150 K": 0.287, "200 K": 0.363, "250 K": 0.422, "300 K": 0.467, "400 K": 0.527, "500 K": 0.563, "600 K": 0.585}, "vibrational_entropy_at_300_k_j_per_k_and_mole_of_atoms": 18.9, "zero_point_energy_mev_per_atom": 74.3}, "vibrations": {"method": "Our sums over the same harmonic r²SCAN+rVV10 modes and Allen–Feldman diffusivities of our DFT code, with the cells pooled. A participation ratio is 1 where all atoms share a mode's energy equally.", "known_error": "They weren't checked against measurements. In four cells of various glasses, VASP's wavenumbers agreed within about 5 cm⁻¹ (root mean square). So small a cell describes the lowest band poorly, and overstates a localised mode's participation ratio.", "columns": ["per cent of the modes", "their mean diffusivity in mm²/s", "per cent of the conductivity at 300 K", "their mean participation ratio at Γ", "per cent of the infrared intensity at Γ, by the Born charges of every cell"], "by_wavenumber_per_cm": {"0 to 100": [9.1, 0.552, 18.4, 0.17, 1.6], "100 to 200": [17.1, 0.402, 24.1, 0.34, 9.5], "200 to 300": [15.6, 0.374, 19.1, 0.44, 11.2], "300 to 400": [14.6, 0.397, 17.0, 0.42, 14.5], "400 to 500": [11.1, 0.378, 10.7, 0.41, 11.4], "500 to 600": [8.1, 0.252, 4.4, 0.3, 9.2], "600 to 700": [7.9, 0.196, 2.7, 0.23, 12.9], "700 to 800": [8.2, 0.189, 2.1, 0.18, 17.3], "800 to 900": [6.6, 0.196, 1.4, 0.14, 10.1], "900 to 1000": [1.4, 0.098, 0.1, 0.05, 2.1], "1000 to 1100": [0.1, 0.018, 0.0, 0.02, 0.3]}}, "dielectric_response": {"method": "Perturbation theory in r²SCAN+rVV10 by our DFT code, on a shifted 2×2×2 mesh, with the ions' part from the harmonic modes at Γ. One soft mode can dominate that part in a cell, so these are medians over every cell.", "known_error": "These weren't themselves checked against measurements. In 356 oxide cells both constants were a median 2% above those of a method in VASP, whose static constant erred by about 25% against measured oxides. That one was 1.6 to 1.8 times too high for five of nine films with much La or Zr, and only 0.4 to 0.6 of the four highest measured constants, those of Nb₂O₅, SrTa₂O₆, LaLuO₃ and a bismuth borate.", "electronic_dielectric_constant": 3.4, "static_dielectric_constant": 14.6, "mean_born_charges_e": {"Al": 2.66, "La": 3.95, "O": -2.13}}, "run_times": ["r²SCAN+rVV10 relaxation, perturbation theory with a field and Allen–Feldman sums in our DFT code, 6 runs (100 atoms): 414 to 577 s each on 16 vCPUs (AMD EPYC)."]}